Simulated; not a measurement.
{"formula": "NaIn2MoF8", "space_group": "C2/m", "property": "magnetic ground state among collinear orders", "method": {"name": "r²SCAN+U (U = 2.7 eV on Mo)", "program": "dft", "known_error": "On oxides and halides with a U in our tests, it told rightly whether a magnet has a net moment or is an antiferromagnet in 158 of 184, missed measured ordered moments by 0.3 μB on average, and gave an order to 10 of 11 that really have none. Its competing phases and elements may have used any of our builds. Put on one zero, their energies agreed within 0.13 meV per atom in nine of ten, but about one magnetic run in fifty ended in another state."}, "notes": ["The moments are spins alone, and a site's is that within a sphere whose radius is about 0.4 of its atom's shortest bond. That holds only a third to three quarters of a 4d or 5d ion's spin.", "A label such as F1 counts that element's sites, in the structure's order.", "The gap in r²SCAN+U may be too narrow, but a U on Mo or W can also open a gap in a crystal that is really a metal."], "caution": "Some of these results are doubtful; see the notes after them.", "values": {"magnetic_order": "ferromagnetic", "kind_of_order_is_decided_in_this_method": false, "net_moment_μB_per_formula_unit": 3.0, "magnetisation_T": 0.19, "site_moments_μB": {"Mo": 1.74, "F1": 0.03}}, "structure": {"cell": {"a": 8.569, "b": 7.299, "c": 6.028, "beta": 92.34}, "sites": [["Na", "2a", 0, 0, 0], ["In", "4i", 0.4483, 0, 0.2787], ["Mo", "2c", 0, 0, 0.5], ["F", "4i", 0.1936, 0, 0.3106], ["F", "4i", 0.3592, 0, 0.9464], ["F", "8j", 0.0748, 0.1939, 0.7325]], "relaxed_in": "r²SCAN+U (U = 2.7 eV on Mo)", "starting_structure": "a calculated one from the Alexandria database"}, "ground_state": {"method": "r²SCAN+U", "program": "dft", "energy_above_hull_meV_per_atom": 24}, "notes_on_the_results": {"notes": ["The lowest orders that were compared lie within 1 meV per magnetic atom of each other, so in this method the crystal would order only below about 10 K, if at all, unless other pairs of spins couple more strongly.", "The lowest calculated mixture of competing phases rests on the fitted energy of Mo, with which that metal's compounds are usually off by 0.1 eV for each of its atoms, and seldom by over 0.3. Alloys and other metal-rich compounds of Mo are left out in r²SCAN+U, and one of them might lower the mixture.", "The magnetic order is undecided, since the lowest states are too close to rank with confidence. One of them has opposed spins and no net moment, and the values are for another.", "This is the lowest state found from seven collinear starts. With the full k-points, and relaxed only where that promised a gain, the best other state, in which the share of Mo–Mo pairs that are opposed is none at 5.63 Å and all at 6.03 Å, lies within 0.1 meV per Mo of it. The gap depends on the order: in r²SCAN+U and on the same k-points, another state, with opposed spins and no net moment, has a gap that is 0.05 eV wider."]}}